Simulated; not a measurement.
{"formula": "Ca2MnIr3Ga4", "space_group": "P-4m2", "property": "orbital make-up of the electronic states", "method": {"name": "r²SCAN, with Löwdin's projections of the states", "program": "our DFT code", "known_error": "In our tests on 61 crystals, our DFT code and VASP agreed within 0.05 eV on a centre and 1 point on a share nine times in ten, but another choice of orbitals often changes a share by 10 to 60% of itself, and typically moves a centre by 0.1 eV, or by 0.3 for an early metal's d and 0.7 for a metal's p."}, "notes": ["Our DFT code projects the states on free atoms' orbitals, made orthogonal by Löwdin's method, and our own script averages over energy, so counts and shares are approximate.", "A shell's centre is the mean energy of the middle 80% of its filled states, over all its element's atoms, and its marks are the means around their 10% and 90% points. Its count includes its share of the bonds, so a formally empty shell has one too.", "Energies are from the Fermi level, and states are counted down to −12 eV, or −17 for Ga 4s and Ga 4p. A shell may have gaps between its marks, so its centre is a mean and needn't be a level. Weight in a distant band can pull a mark far out, and the centre too.", "Densities of states are of both spins, and are converged to about 5%, except beside narrow peaks and in dips. Those at the Fermi level are averaged over about 0.1 eV, so beside a steep edge they take in its tail.", "The rest of the states lies in shells that aren't named, such as most elements' outer s, or in no orbital, as between the atoms. Most metals' empty p shells aren't projected on, so their neighbours' counts and shares take in part of that weight.", "The empty d shell of Ca is projected on for the shares, and not for the counts.", "The d shell of Ca is wide enough to take in part of the neighbours' states, so its weight at the Fermi level can be too high.", "These states are calculated without spin–orbit coupling, which would split Ir 5d.", "The remaining notes are on the crystal's structure and ground state.", "r²SCAN can give a metal moments that are too large, or that the real one lacks, and can choose the wrong order."], "caution": "The crystal's structure or ground state is in some doubt; see the notes after the results.", "values": {"filled_shells": {"Mn 3d": {"electrons_per_atom": 5.5, "centre_eV": -3.18, "lower_mark_eV": -4.4, "upper_mark_eV": -1.3}, "Ir 5d": {"electrons_per_atom": 8.3, "centre_eV": -2.54, "lower_mark_eV": -4.4, "upper_mark_eV": -1.2}, "Ga 4s": {"electrons_per_atom": 1.3, "centre_eV": -6.93, "lower_mark_eV": -9.1, "upper_mark_eV": -2.5}, "Ga 4p": {"electrons_per_atom": 2.4, "centre_eV": -3.28, "lower_mark_eV": -6.6, "upper_mark_eV": -0.6}}, "states_at_the_fermi_level_per_eV_per_atom": 0.46, "mean_states_per_eV_per_atom_in_ranges_from_the_fermi_level": {"−1.5 to 0 eV": 0.49, "−0.3 to 0 eV": 0.46, "0 to 0.3 eV": 0.46, "0 to 1.5 eV": 0.5}, "shares_at_the_fermi_level_percent": {"Ga 4p": 32, "Ir 5d": 29, "Mn 3d": 12, "Ca 3d": 12, "Ga 4s": 5, "the rest": 10}, "states_at_the_fermi_level_per_eV_per_atom_of_its_element": {"Ca 3d": 0.27, "Mn 3d": 0.55, "Ir 5d": 0.45, "Ga 4s": 0.061, "Ga 4p": 0.37}}, "structure": {"cell": {"a": 4.069, "c": 10.99}, "sites": [["Ca", "2g", 0, 0.5, 0.2585], ["Mn", "1a", 0, 0, 0], ["Ir", "1b", 0.5, 0.5, 0], ["Ir", "2g", 0, 0.5, 0.6343], ["Ga", "1c", 0.5, 0.5, 0.5], ["Ga", "1d", 0, 0, 0.5], ["Ga", "2g", 0, 0.5, 0.8604]], "relaxed_in": "r²SCAN", "starting_structure": "a calculated one from the Alexandria database"}, "ground_state": {"method": "r²SCAN", "program": "our DFT code", "energy_above_hull_meV_per_atom": 59, "magnetic_order": "antiferromagnetic"}, "notes_on_the_results": {"notes": ["Within 1.5 eV of the Fermi level the density of states, per eV and atom and averaged over about 0.1 eV, is highest (0.76) at the lower end of that range. Within 1.5 eV of the Fermi level it is lowest (0.37) at −0.85 eV.", "The remaining notes are on the crystal's structure and ground state.", "In its magnetic order, a distortion strains the crystal by up to 0.6%, which is averaged out in the structure that is given."]}, "run_times": {"this_property": ["Our DFT code, r²SCAN single point with density of states, 2 runs (20 atoms, 225 k-points, 1,296-point k-mesh for the density of states, spin-polarised): 2.2 min each on 16 vCPUs (AMD EPYC).", "Of these, the runs added for the analysis of the shells (methods run: r²SCAN) used 35 vCPU-minutes.", "Of these, the runs added for the analysis of the Fermi level (methods run: r²SCAN) used 35 vCPU-minutes.", "A calculation may also rest on runs that weren't added for it."]}}